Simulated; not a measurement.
{"formula": "ZnSnP4O12", "space_group": "C2/c", "property": "band gap", "method": {"name": "HSE06, without phonons or spin–orbit coupling, but for the values that name the coupling", "program": "dft", "known_error": "In our tests on crystals other than halides to which it gave 4 to 6 eV, HSE06 missed 14 measured band gaps by 0.4 eV on average, nearly always too narrow, and 28 edges of absorption by as much, either way."}, "notes": ["HSE06's band edges were sought on its k-mesh, at points where the ground state's bands lie at or near their edges, and where its own levels pointed to a narrower gap. So a place that symmetry doesn't fix is usually taken from those bands, and is only rough.", "The change that spin–orbit coupling makes to the gap is from HSE06 made self-consistent with it.", "Coordinates of k are in the reciprocal axes of the conventional cell."], "structure": {"cell": {"a": 12.446, "b": 8.534, "c": 10.664, "beta": 119.88}, "sites": [["Zn", "4e", 0, 0.5152, 0.25], ["Sn", "4c", 0.25, 0.25, 0], ["P", "8f", 0.0089, 0.2466, 0.4845], ["P", "8f", 0.1879, 0.003, 0.6822], ["O", "8f", 0.0221, 0.2941, 0.9013], ["O", "8f", 0.047, 0.3664, 0.4145], ["O", "8f", 0.1102, 0.1579, 0.1408], ["O", "8f", 0.1098, 0.1097, 0.5422], ["O", "8f", 0.1935, 0.4643, 0.8154], ["O", "8f", 0.1912, 0.0677, 0.8121]], "relaxed_in": "r²SCAN", "starting_structure": "a calculated one from the Materials Project"}, "values": {"band_gap_eV": 5.26, "gap_type": "indirect", "valence_top_at": "Γ", "conduction_bottom_at": "near k = (0.63, 0, −0.54)", "least_direct_gap_eV": 5.36, "least_direct_gap_at": "zone-boundary point k = (1, 0, 0)", "band_gap_with_spin_orbit_eV": 5.21, "least_direct_gap_with_spin_orbit_eV": 5.29}, "ground_state": {"method": "r²SCAN", "program": "dft", "energy_above_hull_meV_per_atom": 82, "band_gap_eV": 4.45, "band_gap_with_spin_orbit_eV": 4.41, "magnetic_order": "none"}, "run_times": {"this_property": ["HSE06 single point with band energies, 2 runs (36 atoms): 38 s (12 k-points, bands at 1 k-point) and 49 s (15 k-points, bands at 7 k-points) on 16 vCPUs (Intel Xeon).", "HSE06+SOC single point with band energies (36 atoms, 12 k-points, bands at 1 k-point): 5.0 min on 32 vCPUs (Intel Xeon).", "Together these used 3.1 vCPU-hours."]}}